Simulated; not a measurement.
{"formula": "K3MoF8", "space_group": "C2/c", "property": "relaxed structure and formation energy", "method": {"name": "r²SCAN+U (U = 2.7 eV on Mo)", "program": "dft", "known_error": "On oxides and halides with a U in our tests, it missed measured formation enthalpies by 0.03 eV per atom and volumes by 1% on average. Its competing phases and elements may have used any of our builds. Put on one zero, their energies agreed within 0.13 meV per atom in nine of ten, but about one magnetic run in fifty ended in another state."}, "notes": ["A learned potential took the relaxation's first steps, and DFT finished it. No distortion of lower symmetry was looked for, except any that an order of spins or orbitals brings, so the crystal may be unstable against one.", "The hull is built from a list of measured and predicted phases of these elements, in the same method. Most of those were relaxed by a learned potential and then loosely by DFT, which in a few left the potential's cell as it was.", "The energies of the metals with a U, and of O₂, F₂ and Cl₂, each have a shift that is fitted to measured formation enthalpies.", "In our tests on fluorides of Cr and Co, the method favoured the metal's higher valence by about 0.2 eV per metal atom, which bears on the energy above the hull.", "A label such as K1 counts that element's sites, in the structure's order.", "The formation energy is relative to bcc K, Mo's fitted energy and F₂'s fitted energy.", "Our list of phases has no other structure of this formula, so none was compared.", "The gap in r²SCAN+U may be too narrow, but a U on Mo or W can also open a gap in a crystal that is really a metal.", "r²SCAN+U can choose the wrong magnetic order, or give one to a crystal that really has none.", "A U can give moments to a compound with one d electron that really has none, as it does the metal SrVO₃, and VO₂, whose ions really pair."], "caution": "Some of these results are doubtful; see the notes after them.", "values": {"formation_energy_eV_per_atom": -2.958, "energy_above_hull_meV_per_atom": 0, "band_gap_eV": 3.35, "gap_is_direct": false, "least_direct_gap_eV": 3.37, "density_g_per_cm3": 3.21, "volume_Å3_per_atom": 15.76, "magnetic_order": "ferromagnetic", "kind_of_order_is_decided_in_this_method": false, "net_moment_μB_per_formula_unit": 1.0, "dimensions_of_bonding": 3, "is_polar": false, "nearest_neighbours_Å": {"Mo–F": 1.99, "K–F": 2.59}, "neighbours": {"K1": "6 F (2 at 2.59, 2 at 2.67 and 2 at 2.69 Å)", "K2": "8 F at 2.60 to 2.92 Å [1 more F at 3.32 Å]", "Mo": "8 F (2 at 1.99, 4 at 2.00 and 2 at 2.01 Å) [MoF₈ square antiprism]", "F1, F2 and F3": "1 Mo at 2.00 to 2.01 Å and 3 K at 2.59 to 2.78 Å", "F4": "1 Mo at 1.99 Å and 2 K at 2.65 and 2.92 Å"}, "shortest_distances_of_other_pairs_Å": {"K–K": 3.74, "K–Mo": 3.74}, "lowest_mixture_of_other_formulas": [{"formula": "K2MoF7", "space_group": "P2_1/c", "share_of_atoms": 0.833, "formation_energy_eV_per_atom": -2.938, "structure_is_by_analogy": true}, {"formula": "KF", "space_group": "Fm-3m", "share_of_atoms": 0.167, "formation_energy_eV_per_atom": -2.939, "structure_is_from": "the Materials Project"}], "energy_above_that_mixture_meV_per_atom": -20}, "structure": {"cell": {"a": 12.163, "b": 6.014, "c": 12.044, "beta": 120.81}, "sites": [["K", "4a", 0, 0, 0], ["K", "8f", 0.221, 0.4893, 0.1058], ["Mo", "4e", 0, 0.433, 0.25], ["F", "8f", 0.0069, 0.382, 0.6158], ["F", "8f", 0.1078, 0.2473, 0.4071], ["F", "8f", 0.1178, 0.2566, 0.2124], ["F", "8f", 0.1657, 0.4052, 0.8434]], "relaxed_in": "r²SCAN+U (U = 2.7 eV on Mo)", "before_relaxation": {"source": "a guess, made by putting other elements into another crystal's structure, and relaxing or resizing it with learned potentials", "space_group": "C2/c", "cell": {"a": 12.323, "b": 5.933, "c": 12.01, "beta": 120.5}, "sites": [["K", "4a", 0, 0, 0], ["K", "8f", 0.2204, 0.4922, 0.1063], ["Mo", "4e", 0, 0.4352, 0.25], ["F", "8f", 0.0059, 0.3779, 0.6149], ["F", "8f", 0.1068, 0.2442, 0.4062], ["F", "8f", 0.1158, 0.2545, 0.2103], ["F", "8f", 0.1633, 0.3987, 0.8423]]}}, "notes_on_the_results": {"notes": ["The lowest orders that were compared lie within 1 meV per magnetic atom of each other, so in this method the crystal would order only below about 10 K, if at all, unless other pairs of spins couple more strongly.", "The relaxed crystal is itself among the listed phases, one built by analogy with a form of Na₃TaF₈.", "The magnetic order is undecided, since the lowest states are too close to rank with confidence.", "Occupations of the d shells' natural orbitals, out of 1 for each spin, with U = 2.7 eV on Mo: Mo, majority 0.97, 0.32, 0.31 × 2, 0.30 and minority 0.29 × 2, 0.28 × 2, 0.16.", "The electrons with a U may settle in several states, and this is the lowest that a search found in this cell.", "The band gap is indirect, from Γ to a point near k = (0, 0.65, 0). Both edges of the gap belong to the majority spin. The least direct gap within one spin lies at a point near k = (1, 0.33, −1). Here k is in the reciprocal axes of the conventional cell."]}, "run_times": {"relaxation_and_ground_state": ["The learned potential PET-MAD, first guess at the structure, which DFT may not use (24 atoms): 13 s on 4 vCPUs (AMD EPYC).", "r²SCAN+U single point, 12 runs (spin-polarised): from 10 s to 23 s (both of those: 48 atoms, 12 k-points, light settings) on 16 vCPUs, summing to 3.3 min.", "r²SCAN+U single point, 9 runs (24 atoms, light settings): from 11 s (24 k-points) to 39 s (24 k-points, spin-polarised) on 4 vCPUs (Intel Xeon), summing to 3.9 min.", "r²SCAN+U search for the lowest filling of the orbitals, 2 runs (24 atoms, 12 k-points, spin-polarised, light settings): 26 s to 2.2 min each on 4 vCPUs (Intel Xeon).", "r²SCAN+U relaxation (24 atoms, 30 k-points, spin-polarised, 5 steps): 28 s on 16 vCPUs (Intel Xeon).", "r²SCAN+U single point with band energies, 2 runs (24 atoms, 96 k-points, spin-polarised): 22 s (bands at 16 k-points) and 44 s (bands at 68 k-points) on 16 vCPUs (Intel Xeon).", "Together these used 1.8 vCPU-hours."]}}